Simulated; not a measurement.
{"formula": "Ru2As3", "space_group": "C2/m", "property": "Mössbauer parameters", "of": {"nucleus": "99Ru"}, "method": {"name": "r²SCAN", "program": "dft", "known_error": "In our tests its isomer shifts missed 11 measured ones by 0.06 mm/s on average, of a range of 1.9."}, "notes": ["The parameters are for atoms at rest. Velocities are for the γ ray of 89.4 keV. The coupling is eQVzz, for the excited level's tabulated quadrupole moment Q of +231 mb (Stone, IAEA, INDC(NDS)-0833, 2021). A site's number counts its element's sites in the structure's order.", "The isomer shift is against Ru metal, from the density at the nucleus by a straight line that is fitted to the measured shifts of 11 sites. Four of those are complex ions, which we calculated in salts of our own choice. We haven't compared this nucleus's calculated couplings with measured ones.", "Where the asymmetry is near 1, the signs and Vzz's axis say little."], "caution": "Some of these results are doubtful; see the notes after them.", "values": {"sites": {"Ru1": {"isomer_shift_mm_per_s": -0.5, "quadrupole_coupling_mm_per_s": 0.2, "Vzz_1e21_V_per_m2": 2.58, "asymmetry": 0.99}, "Ru2": {"isomer_shift_mm_per_s": -0.49, "quadrupole_coupling_mm_per_s": -0.46, "Vzz_1e21_V_per_m2": -5.97, "asymmetry": 0.16, "Vzz_axis": "at 46° to its shortest bond (to As)"}}, "mean_isomer_shift_mm_per_s": -0.5}, "structure": {"cell": {"a": 12.125, "b": 3.618, "c": 8.817, "beta": 121.59}, "sites": [["Ru", "4i", 0.1395, 0, 0.356], ["Ru", "4i", 0.2485, 0, 0.1313], ["As", "4i", 0.0951, 0, 0.8154], ["As", "4i", 0.3806, 0, 0.4651], ["As", "4i", 0.3904, 0, 0.8599]], "relaxed_in": "r²SCAN", "starting_structure": "a guess, made by putting other elements into another crystal's structure, and relaxing or resizing it with learned potentials"}, "ground_state": {"method": "r²SCAN", "program": "dft", "energy_above_hull_meV_per_atom": 92, "magnetic_order": "none"}, "notes_on_the_results": {"notes": ["At Ru1 the asymmetry is so near 1 that the quadrupole coupling and Vzz have no sign.", "By Löwdin's projections, Ru1's d orbitals hold 7.43 electrons, and dxy + dx²−y² − (dxz + dyz)/2 − dz² is −0.06, with z along the axis of Vzz; Ru2's d orbitals hold 7.43 electrons, and dxy + dx²−y² − (dxz + dyz)/2 − dz² is −0.03, with z along the axis of Vzz. These counts move charge from anions to cations, so they compare only between sites with like neighbours, and to about 0.03 electron. A positive imbalance makes Vzz more positive, but uneven p orbitals, which aren't counted, often outweigh it."]}, "run_times": {"this_property": ["r²SCAN single point with electric field gradients, 2 runs (10 atoms): 33 s (1,152 k-points) and 83 s (2,400 k-points) on 16 vCPUs (Intel Xeon).", "r²SCAN single point (10 atoms, 540 k-points): 19 s on 16 vCPUs (Intel Xeon).", "Together these used 36 vCPU-minutes."]}}